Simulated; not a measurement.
{"formula": "Hf4PdAu", "space_group": "P4/mmm", "property": "Mössbauer parameters", "of": {"nucleus": "197Au"}, "method": {"name": "r²SCAN", "program": "dft", "known_error": "Those of linear gold(I) were 11 to 38% too small, and those of square-planar gold(III) up to 1.9 mm/s off, most of all where the measured one is near zero."}, "notes": ["Spin–orbit coupling is left out, which can move the gradients at and beside Hf and Au. In our tests it moved some heavy elements' by next to nothing, and Bi's in Bi₂Se₃ by over half.", "The line was fitted to shifts from −1.47 to +2.45 mm/s, so one outside that range may be further off."], "structure": {"cell": {"a": 3.247, "c": 11.259}, "sites": [["Hf", "2g", 0, 0, 0.3338], ["Hf", "2h", 0.5, 0.5, 0.1538], ["Pd", "1a", 0, 0, 0], ["Au", "1d", 0.5, 0.5, 0.5]], "relaxed_in": "r²SCAN", "starting_structure": "a calculated one from the Alexandria database"}, "values": {"sites": {"Au": {"isomer_shift_mm_per_s": null, "quadrupole_splitting_mm_per_s": -2.35, "Vzz_1e21_V_per_m2": -22.2, "asymmetry": 0, "Vzz_axis": "along c"}}}, "ground_state": {"method": "r²SCAN", "program": "dft", "energy_above_hull_meV_per_atom": 2, "magnetic_order": "none"}, "notes_on_the_results": {"notes": ["The parameters are for atoms at rest. Velocities are for the γ ray of 77.3 keV. The splitting has the sign of eQVzz, for the ground level's tabulated quadrupole moment Q of +547 mb (Stone, IAEA, INDC(NDS)-0833, 2021).", "At Au the isomer shift comes out as +5.46 mm/s.", "By Löwdin's projections in the DFT code, Au's d orbitals hold 9.54 electrons, and dxy + dx²−y² − (dxz + dyz)/2 − dz² is 0.00, with z along the axis of Vzz. These counts move charge from anions to cations, so they compare only between sites with like neighbours, and to about 0.03 electron. A positive imbalance makes Vzz more positive, but uneven p orbitals, which aren't counted, often outweigh it.", "The isomer shift is against a source in Pt, from the density at the nucleus by a straight line that is fitted to the measured shifts of 12 sites. It misses those by nearly a fifth of their range, so the shift isn't given as a value."]}, "run_times": {"this_property": ["r²SCAN single point with electric field gradients (6 atoms, 3,240 k-points): 82 s on 4 vCPUs (Intel Xeon).", "r²SCAN single point with electric field gradients on a coarser k-mesh as a check (6 atoms, 1,568 k-points): 30 s on 4 vCPUs (Intel Xeon).", "r²SCAN single point (6 atoms, 726 k-points): 27 s on 4 vCPUs (AMD EPYC).", "Together these used 9.3 vCPU-minutes."]}}